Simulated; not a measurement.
{"formula": "BiScGeO5", "space_group": "C2/c", "property": "Bader charges", "method": {"name": "r²SCAN, with Bader's analysis of the density", "program": "our DFT code", "known_error": "In our tests on over 100 crystals, our DFT code's and VASP's mean charges of an element differed by 0.01 e in the median, and by about 0.3 e at most, in perchlorates, where our DFT code's match a calculation with all the electrons."}, "notes": ["A Bader charge is not an oxidation state: in a salt it's usually smaller, and in an alloy it also counts how the atoms share the space.", "Our own script averages the atoms' charges, and gives any maximum of the density on a bond between two like atoms of a non-metal or metalloid to those atoms.", "The values leave out spin–orbit coupling.", "The remaining notes are on the crystal's structure and ground state.", "With spin–orbit coupling a gap in r²SCAN is usually too narrow, so it needn't be nearer the real one than the gap without."], "structure": {"cell": {"a": 6.782, "b": 9.341, "c": 7.259, "beta": 112.68}, "sites": [["Bi", "4e", 0, 0.3145, 0.25], ["Sc", "4a", 0, 0, 0], ["Ge", "4e", 0, 0.6749, 0.25], ["O", "4e", 0, 0.0904, 0.25], ["O", "8f", 0.1152, 0.2146, 0.6173], ["O", "8f", 0.1839, 0.4321, 0.9323]], "relaxed_in": "r²SCAN", "starting_structure": "a calculated one from the Alexandria database"}, "values": {"mean_charges_e": {"Bi": 2.01, "Sc": 2.14, "Ge": 2.44, "O": -1.32}, "mean_basin_volumes_Å3": {"Bi": 18.4, "Sc": 8.3, "Ge": 7.9, "O": 14.3}}, "ground_state": {"method": "r²SCAN", "program": "our DFT code", "energy_above_hull_meV_per_atom": 45, "magnetic_order": "none"}, "notes_on_the_results": {"notes": ["The remaining notes are on the crystal's structure and ground state.", "Without spin–orbit coupling, a wide gap in r²SCAN of an oxide of Bi is typically within about 10% of the measured edge of absorption."]}, "run_times": {"this_property": ["Our DFT code, r²SCAN single point with Bader charges (16 atoms, 192 k-points): 11 s on 16 vCPUs (AMD EPYC)."]}}